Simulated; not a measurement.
{"formula": "Cd8Te7Se", "space_group": "F-43m", "property": "phonon-limited carrier mobility", "of": {"carriers": "holes"}, "method": {"name": "An attempt at the iterated Boltzmann equation with all phonons and electron–phonon matrix elements in PBEsol at the structure given, dipoles and quadrupoles included, on bands that our own script fitted to HSE06's, with spin–orbit coupling in the bands but not in the permittivities", "program": "ABINIT 10.8.3, and our DFT code for HSE06's bands"}, "notes": ["The mobility is the ordered model's. Order can split the bands' edges, and scattering by disorder is left out, so the disordered alloy's may be several times lower.", "The remaining notes are on the crystal's structure and ground state.", "Without spin–orbit coupling, a narrow gap in r²SCAN+rVV10 of a compound of Sb, Te, Hg or Tl can be too wide as well as too narrow.", "With spin–orbit coupling a gap in r²SCAN+rVV10 is usually too narrow, so it needn't be nearer the real one than the gap without."], "caution": "Some of these results are doubtful; see the notes after them.", "structure": {"cell": {"a": 12.931}, "sites": [["Cd", "16e", 0.1254, 0.1254, 0.1254], ["Cd", "16e", 0.6201, 0.6201, 0.6201], ["Te", "4a", 0, 0, 0], ["Te", "24g", 0.5011, 0.25, 0.25], ["Se", "4b", 0.5, 0.5, 0.5]], "relaxed_in": "r²SCAN+rVV10", "starting_structure": "an ordered model of a disordered alloy, made by putting other elements into a structure from the Materials Project or the Crystallography Open Database and relaxing it with the learned potential PET-OMat"}, "values": {"drift_mobility_300K_cm2_per_V_s": null}, "ground_state": {"method": "r²SCAN+rVV10", "program": "our DFT code", "energy_above_hull_meV_per_atom": 7, "magnetic_order": "none"}, "notes_on_the_results": {"notes": ["No value is given, since with spin–orbit coupling, PBEsol leaves only 0.20 eV between the valence and conduction states at the band edge, and may even have them in the wrong order.", "The run's numbers follow all the same, and may be far off. Its mobility at 300 K came out at 100 cm²/(V s).", "The holes lie in one valley at Γ. The band nearest the gap holds 95% of the holes, and the next bands hold the rest.", "Averaged over the holes at 300 K, their conductivity mass is 0.55 mₑ and their density-of-states mass 0.82 mₑ. The mobility and that conductivity mass imply that they lose their momentum every 32 fs.", "With PBEsol's gap widened by 0.91 eV, and without spin–orbit coupling, the electronic permittivity is 7.3 and the static one 10.5. The difference between their inverses, 0.041, and the polar phonons' energy set how strongly those of long wavelength scatter. The highest phonon has 21 meV, though the polar ones that scatter most may lie lower. At shorter wavelengths the scattering keeps more of PBEsol's own screening.", "With a third as many wavevectors for the carriers, the mobility is 8% higher, so a finer mesh would probably lower it further.", "The remaining notes are on the crystal's structure and ground state.", "The ground state's band edges weren't searched for again with spin–orbit coupling, so its gap with that may be too wide."], "on_the_method": {"known_error": "It leaves out defects, dopants, polarons and two-phonon scattering, and our tests, in which ten mobilities came out 0.7 to 3.2 times those measured, had no run that failed a check, as this one did."}}, "run_times": {"this_property": ["ABINIT, PBEsol search for band valleys with its ground state (16 atoms, bands with spin–orbit coupling): 2.6 h on 32 vCPUs (AMD EPYC).", "ABINIT, PBEsol DFPT electron–phonon coupling with its ground state and iterative Boltzmann mobilities (16 atoms, 2×2×2 q-mesh, k-meshes up to 30×30×30 near the band edge, bands with spin–orbit coupling): 15 h on 60 vCPUs (Intel Xeon)."]}}